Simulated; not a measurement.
{"formula": "Y2O3", "space_group": "Ia-3", "property": "the elastic constants, and the bulk, shear and Young's moduli", "method": {"name": "small strains, starting from the crystal as relaxed in vdW-DF2", "program": "VASP 6.6.1", "run_in": "vdW-DF2", "as_run": ["VASP strained the relaxed crystal, in vdW-DF2."], "in_general": "The cell is strained slightly along each independent direction, its atoms are relaxed, and the elastic constants are read from the stresses, in the ground state's own method and magnetic order. The moduli are Hill's means for a dense polycrystal at 0 K. They say how a perfect crystal gives at first, and nothing of when it yields or breaks. Our DFT code, VASP or ABINIT gives the forces and stresses, and our own scripts fit the constants to them. Outside our DFT code they also relax the atoms, and they correct VASP's stress for its cutoff."}, "notes": ["VASP strained the relaxed crystal, in vdW-DF2."], "values": {"bulk_modulus_in_GPa": 130, "shear_modulus_in_GPa": 59, "Young's_modulus_in_GPa": 153}, "structure": {"cell": {"a": 10.815}, "sites": [["Y", "8a", 0, 0, 0], ["Y", "24d", 0.2813, 0, 0.25], ["O", "48e", 0.0982, 0.1413, 0.6297]], "relaxed_in": "vdW-DF2", "starting_structure": "a measured one from the Crystallography Open Database"}, "notes_on_the_results": {"notes": ["Elastic constants in GPa (atoms relaxed under strains of about 1%): C₁₁ = 199, C₁₂ = 96.2, C₄₄ = 64.3.", "A polycrystal, by Hill's mean: bulk modulus 130 GPa, shear modulus 58.8 GPa, Young's modulus 153 GPa, Poisson's ratio 0.30."]}, "run_times": {"this_calculation": ["The learned potential PET-OMat, finite-difference Hessian to precondition DFT's relaxation, 3 runs (40 atoms): 8 to 12 s each on 4 vCPUs (Intel Xeon), summing to 32 s.", "VASP, vdW-DF2 relaxation in a fixed cell for the elastic constants, 3 runs (40 atoms, 3×3×3 k-mesh): from 8.4 min (3 steps) to 2.5 h (10 steps) on 32 vCPUs, summing to 4.4 h.", "Together these used 142 vCPU-hours."]}}